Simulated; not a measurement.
{"formula": "Sc2Pt2Zn3", "space_group": "C2/m", "property": "optical response and colour of a metal", "method": {"name": "r²SCAN", "program": "dft", "known_error": "In our tests on 21 metals, its reflectance near 633 nm missed the measured one by 4 percentage points in the median, but by 19 to 28 in copper, TiN and AuAl₂, and in an earlier test by 38 in VN."}, "notes": ["The spectrum is that of independent particles, without local fields or spin–orbit coupling. The free electrons' damping isn't calculated, but taken as 0.1 eV. The transitions between bands are smeared by 0.1 eV, and their lifetimes, which would smooth peaks and dips, are left out.", "A reflectance is a flat surface's at normal incidence, and the colour is that of its mirror reflection in daylight. They and ε are means over polarisations. The film is free-standing and has that mean ε, and the sunlight is AM1.5G. The sphere is far smaller than the wavelength, and a value for a range is a mean over photon energy.", "The lowest plasmon is taken as the first energy at which ε₁ rises through zero with an ε₂ under 2, or under 5 if that zero is sharp. The strongest peak of energy loss can lie far higher. Over 8 eV ε₁ often grazes zero, so the plasmon can be many eV wide, and another zero could have counted. Its energy hasn't been tested against measurement."], "structure": {"cell": {"a": 9.195, "b": 4.186, "c": 6.545, "beta": 110.34}, "sites": [["Sc", "4i", 0.3525, 0, 0.2261], ["Pt", "4i", 0.3516, 0, 0.8005], ["Zn", "2a", 0, 0, 0], ["Zn", "4i", 0.1196, 0, 0.4403]], "relaxed_in": "r²SCAN", "starting_structure": "a calculated one from the Alexandria database"}, "values": {"unscreened_plasma_energy_of_free_electrons_eV": 4.36, "least_unscreened_plasma_energy_over_polarisations_eV": 3.43, "polarisation_of_plasmon_and_onset": "in the direction in which the crystal conducts best", "lowest_plasmon_eV": 12.99, "interband_onset_eV": null, "reflectance_percent": {"450 nm": 45, "550 nm": 55, "633 nm": 58, "650 nm": 59}, "permittivity_at_633_nm": {"ε1": -5.5, "ε2": 15}, "interband_ε2": {"0.5 eV": 83, "0.75 eV": 55, "1 eV": 35, "1.25 eV": 28, "1.5 eV": 21, "2 eV": 15, "3 eV": 10, "5 eV": 8.9}, "plasmonic_quality_−ε1/ε2_at_633_nm": 0.36, "colour_CIELAB": {"L*": 79, "a*": 0, "b*": 10, "C*": 10}, "sunlight_absorbed_by_an_opaque_piece_percent": 38, "daylight_through_a_10_nm_film_percent": 32, "width_of_hyperbolic_range_eV": 0.0, "absorption_of_a_small_sphere_in_water_um2_per_um3": {"400 to 700 nm": 21, "700 to 1350 nm": 5.3}, "mean_interband_ε2_from_800_to_2500_nm": 42}, "ground_state": {"method": "r²SCAN", "program": "dft", "energy_above_hull_meV_per_atom": 32, "magnetic_order": "none"}, "notes_on_the_results": {"notes": ["The free electrons' plasma energy is 4.36 eV (5.1 along b, 4.3 at 39° from c and 3.4 at 18° from a). The plasmon is given for light polarised in the direction in which the crystal conducts best. That polarisation's ε₁ first rises through zero at 2.92 eV, but with an ε₂ of 9.1 that is too damped to count as a plasmon. The lowest zero that is sharp, or has little loss, is the plasmon at 12.99 eV.", "For light polarised in the direction in which the crystal conducts best, the ε₂ of the transitions between bands is already over 1 at 0.3 eV, the lowest energy that is looked at, so no onset is given. A clear window, in which it stays under 1 just above the plasmon, is looked for only where the plasmon lies under 5 eV.", "At 633 nm, by axis, ε is −9.6 + 14i along b, −6.4 + 17i at 33° from c and −0.56 + 15i at 12° from a. Depending on the polarisation, the reflectance runs from 52 to 65%, a contrast of 13 points.", "The absorption of a small sphere of it in water has no strong, clear peak between 0.5 and 5 eV, but rises to 54 μm² per μm³ by 5 eV. The sphere's plasmon needs ε₁ near −3.5 and a small ε₂.", "From 2.27 eV to 3.74 eV, ε₁ is negative for one polarisation and positive for another, and that is the widest of several such stretches. But to count as hyperbolic it has to be larger in size than ε₂ in both, and no such range is 0.05 eV wide. Within that stretch it comes nearest at 3.31 eV, where ε is −2.5 + 9.4i at 38° from a and 2.8 + 10i at 18° from c."]}, "run_times": {"this_property": ["r²SCAN single point with independent-particle optics (7 atoms, 576 k-points, 105 bands, k·p interpolation between the k-points): 1.9 min on 4 vCPUs (AMD EPYC)."]}}